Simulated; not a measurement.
{"series": "Guests making the same hops into vacancies of amorphous Ta₃₉Al₁₄N₄₇, in which only the guest changes", "guest": "B", "host": "amorphous Ta₃₉Al₁₄N₄₇", "what": "One B atom on a site of Ta, hopping into a vacancy of that site's element beside it. A real glass needn't diffuse by vacancies, which can close up, above all when it's warm.", "method": "Plane-wave PAW DFT in our DFT code, in neutral cells at the host's own lattice, with a Gaussian smearing of 0.1 eV and no vibrational terms. r²SCAN relaxed the atoms to about 0.025 eV/Å, and ran climbing-image elastic bands to 0.06, at the one k-point (¼, ¼, ¼) and without the program's default test that a top has only one unstable direction. Its energies are single points with a search for lower electronic states, on a shifted 2×2×2 mesh, with a smooth cutoff centred on 510 eV, and are extrapolated to no smearing. PBEsol and RPBE have the same structures, scaled to the host's volume in that functional, with no relaxation or search of their own, so a very low barrier can come out negative. They start from r²SCAN's state, or for a foreign guest from V to Ni afresh, with a moment on it.", "search": "The learned potential PET-MAD-S 1.6 tried 24 random vacancies, each with up to three of its nearest like atoms. 22 stayed open at both ends of a hop with a barrier, and each took its easiest such hop. r²SCAN ran 12 of them for the host's own atom, and these are among those that it confirmed. So they aren't a fair sample of all its sites, and probably favour that atom over a guest. A guest starts from that atom's band. The potential also relaxed three bowed paths for it, and r²SCAN ran the lowest that went another way, if that was about as low. Other neighbours' hops, and the vacancy's way back round the guest, weren't tried.", "definitions": "The substitution energy is that of exchanging a host atom for the guest, with both elements as reservoirs. It and the binding count from any lower state to which the host relaxed once its atom was put back (host_settled_by_eV). A vacancy's formation energy is against its own element too. The binding is positive where the guest makes the vacancy cheaper to form. The barrier is the path's top over its start. The activation over the host's own atom is the guest's barrier, less that atom's on the same hop and less the binding. An element's reference is its crystal, relaxed in each functional: α-rhombohedral B; body-centred cubic Ta. A rate is (kT/h) exp(−barrier/kT), with that prefactor assumed, for a guest that is already at the start. It ignores the hop back, and so is no rate of diffusion. Neighbours lie within 0.45 Å of the sum of the two covalent radii. Charges and volumes are Bader's, and are null where the program warned of unstable basins at or beside the guest, and for Be, whose charges proved erratic. Moments are Hirshfeld's, and in a host that is otherwise no magnet a small one on the cell alone may be an artefact. atoms_near lists those within 3.6 Å of the guest, by their x, y and z from it in Å. band is at the one k-point, and gives each image's distance of the guest from its start in Å, and its energy in eV. Of the other bands, an unfinished one was usually stopped as too high, so its top is no saddle, and one to no well ends under 0.05 eV below its top. band's_warnings are the program's own codes. estimated_change_at_a_relaxed_volume_eV comes from the pressures and the bulk modulus, and isn't included in any value.", "lab_check": "This sort of host hasn't been checked. In metallic glasses, changes between guests in the main method's mean activation over the host's own atom missed those in measured activation energies of diffusion by 105% of their size.", "known_errors": "Sites differ, and one guest's barriers in one host scatter by a median 60% of their mean. A missed path leaves a barrier too high. Twice as many bowed paths from another seed moved 48 barriers by a mean of 0.000 eV (0.0% of their mean size). Going from the one k-point to the mesh moved 1309 barriers of voids and vacancies by a mean of 0.05 eV (5% of their mean size), and a 3×3×3 mesh then moved 16 voids' barriers by a mean of 0.02 eV (1% of their mean size). VASP's r²SCAN, on the same structures, differed from 23 barriers by a mean of 0.005 eV (0.5% of their mean size). The test of a top's order left 13 voids' barriers unchanged, 12 of them in metallic glasses. Three more, in trial cells of nitrides, gave no comparison, as the repeat found a lower start. No larger cell was tried.", "the_host": {"cells": "3 periodic cells with no surface, chosen from four or five for a low energy and no strong Bragg peak, though so small a cell can be partly ordered or demixed. Learned potentials quenched them from the melt (NEP89, under 1 GPa, at about 500 and 600 K/ps; PET-MAD-S 1.6 at about 200 K/ps), with springs to keep hot anions from pairing. The learned PET-MAD-S 1.6 annealed each briefly and kept whichever of 430 or more local disturbances, swaps of unlike atoms among them, lowered it, and r²SCAN relaxed it to about zero stress. Such a glass can still settle further, and a deposited film can be more porous, less pure or crystalline.", "atoms_in_a_cell": {"Al": 16, "N": 52, "Ta": 44}, "in_r²SCAN_without_spin": {"density_g_cm3": 11.05, "one_cell's_rough_bulk_modulus_GPa": 220, "states_at_the_Fermi_level_per_eV_and_atom": 0.23}}, "over_the_hops": {"on_Ta_sites": {"substitution_energy_eV": {"count": 4, "mean": {"r²SCAN": 1.75, "PBEsol": 1.94, "RPBE": 1.53}, "r²SCAN's_range": [1.05, 2.45], "r²SCAN's_standard_error": 0.29, "methods'_agreement_beyond_0.05_eV": {"on_each_member's_sign": {"agree": 4, "disagree": 0}, "on_each_pair's_order": {"agree": 5, "disagree": 0, "too_close_to_tell": 1}}}, "activation_over_the_host's_own_atom_eV": {"count": 1, "mean": {"r²SCAN": -0.11, "PBEsol": 0.11, "RPBE": -0.18}, "methods'_agreement_beyond_0.05_eV": {"on_each_member's_sign": {"agree": 0, "disagree": 1}}}}}, "hops": [{"hop": 1, "cell": 1, "between_sites_of": "Ta", "substitution_energy_eV": {"r²SCAN": 2.45, "PBEsol": 2.61, "RPBE": 2.17}, "activation_over_the_host's_own_atom_eV": {"r²SCAN": -0.11, "PBEsol": 0.11, "RPBE": -0.18}, "barrier_of_the_host's_own_atom_eV": {"r²SCAN": 1.95, "PBEsol": 1.96, "RPBE": 1.94}, "vacancy's_formation_energy_with_no_guest_eV": {"r²SCAN": 3.14, "PBEsol": 3.39, "RPBE": 2.72}, "in_r²SCAN": {"with_no_vacancy": {"distance_from_the_site_Å": 0.9, "neighbours": {"N": {"count": 2, "shortest_Å": 1.49, "mean_Å": 1.49}, "Ta": {"count": 3, "shortest_Å": 2.46, "mean_Å": 2.52}}, "charge_e": 1.08, "volume_Å³": 6.7, "moment_μB": 0.0}, "at_the_start": {"neighbours": {"N": {"count": 2, "shortest_Å": 1.5, "mean_Å": 1.5}, "Ta": {"count": 3, "shortest_Å": 2.44, "mean_Å": 2.53}}, "charge_e": 1.08, "volume_Å³": 7.2, "moment_μB": 0.0, "atoms_near": "N -0.09 -0.42 -1.43; N 0.32 -1.15 0.90; Ta 2.13 0.32 1.16; Ta 1.67 -1.57 -0.87; Ta -0.14 2.70 0.00; Al -0.12 1.02 -2.59; N 2.80 0.23 -0.90; N 1.75 2.35 1.04; N -2.93 0.05 1.22; Ta -1.16 -2.03 -2.19; N 1.06 2.35 -1.92; Ta -0.05 2.05 2.61; N -2.83 -1.29 -1.50; Ta 0.72 -1.18 3.18; Ta -2.57 1.95 1.40; N 0.33 -3.22 -1.55"}, "at_the_top": {"neighbours": {"Al": {"count": 1, "shortest_Å": 2.13, "mean_Å": 2.13}, "N": {"count": 2, "shortest_Å": 1.45, "mean_Å": 1.71}, "Ta": {"count": 2, "shortest_Å": 2.21, "mean_Å": 2.55}}, "charge_e": 0.7, "volume_Å³": 9.0, "moment_μB": 0.0, "atoms_near": "N 0.70 -1.11 -0.63; N -0.66 0.97 -1.56; Al 1.02 0.33 -1.84; Ta 0.61 2.01 0.68; Ta -1.55 1.13 2.15; N -2.01 -0.75 1.97; N -1.94 -2.12 -0.66; N 2.22 1.60 -1.13; Ta -0.28 -2.82 -1.43; N 2.43 1.43 1.80; Ta 2.47 -2.32 0.00; Ta -0.96 2.87 -1.85; N 1.86 -2.34 1.91"}, "moving_most_across_the_top": "the guest", "at_the_end": {"neighbours": {"Al": {"count": 1, "shortest_Å": 2.48, "mean_Å": 2.48}, "N": {"count": 2, "shortest_Å": 1.48, "mean_Å": 1.52}, "Ta": {"count": 2, "shortest_Å": 2.81, "mean_Å": 2.83}}, "charge_e": 1.24, "volume_Å³": 7.8, "moment_μB": 0.0}, "jump_Å": 2.6, "neighbours_left_behind": 4, "other_atoms_that_moved_over_1_Å": [], "band": [[0.0, 0.0], [0.6, 0.29], [1.5, 1.41], [1.8, 1.24], [2.3, 0.59], [3.4, 0.07], [3.6, -0.14], [2.6, 0.66]], "band's_warnings": ["neb_end_point"], "other_bands'_tops_eV": ["1.50"], "moved_with_spin": false, "rise_in_the_cell's_pressure_from_start_to_top_GPa": 0.02, "estimated_change_at_a_relaxed_volume_eV": {"barrier": 0.0}}}, {"hop": 2, "cell": 1, "between_sites_of": "Ta", "left_the_site": "With no vacancy beside it, the guest slid 1.4 Å off the site.", "no_binding": "The guest's places with and without the vacancy are 2.2 Å apart, so the difference between two sites would count as binding.", "doubts": ["At the start, the guest lies over 1 Å from its place in the hop of the host's own atom.", "Some of these results are doubtful; see the notes after them."], "substitution_energy_eV": {"r²SCAN": 1.74, "PBEsol": 1.8, "RPBE": 1.48}, "barrier_of_the_host's_own_atom_eV": {"r²SCAN": 0.77, "PBEsol": 0.67, "RPBE": 0.74}, "vacancy's_formation_energy_with_no_guest_eV": {"r²SCAN": 3.38, "PBEsol": 4.07, "RPBE": 2.87}, "in_r²SCAN": {"with_no_vacancy": {"distance_from_the_site_Å": 1.4, "neighbours": {"Al": {"count": 1, "shortest_Å": 2.33, "mean_Å": 2.33}, "N": {"count": 2, "shortest_Å": 1.56, "mean_Å": 1.6}, "Ta": {"count": 4, "shortest_Å": 2.31, "mean_Å": 2.54}}, "charge_e": 0.31, "volume_Å³": 8.6, "moment_μB": 0.0}, "at_the_start": {"neighbours": {"Al": {"count": 1, "shortest_Å": 2.18, "mean_Å": 2.18}, "N": {"count": 2, "shortest_Å": 1.41, "mean_Å": 1.43}, "Ta": {"count": 2, "shortest_Å": 2.22, "mean_Å": 2.26}}, "charge_e": 1.2, "volume_Å³": 5.9, "moment_μB": 0.0, "atoms_near": "N -0.78 1.14 -0.29; N 1.21 -0.31 -0.73; Al 0.40 1.17 -1.80; Ta -2.08 -0.23 0.74; Ta 0.04 -2.22 -0.62; Al 2.42 -0.01 0.87; N -1.24 0.07 2.50; N -1.93 -2.24 0.43; N 1.79 -0.14 2.72; N -1.23 -1.95 -2.31; N 2.72 1.77 1.06; Ta -2.20 2.48 -0.83; N 1.32 2.65 -1.79; N 0.23 0.38 -3.47; Ta 2.90 -1.55 -1.34; N -3.40 0.74 -0.87"}, "at_the_top": {"neighbours": {"Al": {"count": 1, "shortest_Å": 2.29, "mean_Å": 2.29}, "N": {"count": 3, "shortest_Å": 1.44, "mean_Å": 1.64}, "Ta": {"count": 2, "shortest_Å": 2.2, "mean_Å": 2.35}}, "charge_e": 1.48, "volume_Å³": 4.7, "moment_μB": 0.0, "atoms_near": "N -0.75 1.06 -0.62; N 1.21 -0.45 -0.76; N -0.83 0.04 1.80; Ta -2.15 -0.38 0.25; Al 0.50 0.93 -2.03; Ta 0.12 -2.32 -0.92; Al 2.62 -0.13 0.55; N -1.85 -2.40 0.10; N 2.03 -0.31 2.38; N 2.85 1.66 0.71; Ta -2.11 2.35 -1.19; N 1.39 2.44 -2.12; Ta 0.25 -0.04 3.52; N -1.14 -2.14 -2.60"}, "moving_most_across_the_top": "the guest", "jump_Å": 3.68, "neighbours_left_behind": 5, "other_atoms_that_moved_over_1_Å": ["Al 1.2"], "band": [[0.0, 0.0], [0.4, 0.54], [1.2, 0.53], [2.3, -1.65], [2.5, -0.64], [2.9, -1.67], [2.9, -1.42], [2.8, -2.03], [3.0, -1.46], [3.7, -3.28], [3.7, -2.51]], "band's_warnings": ["neb_end_point"], "other_bands'_tops_eV": ["0.55"], "moved_with_spin": false, "rise_in_the_cell's_pressure_from_start_to_top_GPa": -0.3, "estimated_change_at_a_relaxed_volume_eV": {"barrier": 0.01}}, "notes_on_the_results": {"doubts": ["Between its ends the band dips 0.8 eV below both, so the barrier isn't that of leaving the lowest state on the way.", "At the end, the guest lies over 1 Å from its place in the hop of the host's own atom."]}}, {"hop": 3, "cell": 2, "between_sites_of": "Ta", "left_the_site": "With no vacancy beside it, the guest slid 1.2 Å off the site.", "no_binding": "The guest's places with and without the vacancy are 1.9 Å apart, so the difference between two sites would count as binding.", "doubts": ["At the start, the guest lies over 1 Å from its place in the hop of the host's own atom."], "substitution_energy_eV": {"r²SCAN": 1.05, "PBEsol": 1.3, "RPBE": 0.81}, "barrier_of_the_host's_own_atom_eV": {"r²SCAN": 1.05, "PBEsol": 1.41, "RPBE": 1.13}, "vacancy's_formation_energy_with_no_guest_eV": {"r²SCAN": 2.57, "PBEsol": 2.83, "RPBE": 1.99}, "in_r²SCAN": {"with_no_vacancy": {"distance_from_the_site_Å": 1.2, "neighbours": {"N": {"count": 3, "shortest_Å": 1.45, "mean_Å": 1.46}, "Ta": {"count": 2, "shortest_Å": 2.44, "mean_Å": 2.51}}, "charge_e": 2.25, "volume_Å³": 2.2, "moment_μB": 0.0}, "at_the_start": {"neighbours": {"N": {"count": 3, "shortest_Å": 1.41, "mean_Å": 1.48}, "Ta": {"count": 2, "shortest_Å": 2.69, "mean_Å": 2.82}}, "charge_e": 2.28, "volume_Å³": 2.2, "moment_μB": 0.0, "atoms_near": "N 0.21 -1.32 0.46; N -1.06 0.83 0.59; N 1.09 0.31 -1.06; Ta 2.06 -1.73 -0.23; Ta -0.51 2.85 0.51; N 1.17 2.39 1.41; Al -0.46 -2.98 0.69; Ta -2.22 0.53 2.15; N -0.54 2.72 -1.74; Ta 1.37 -0.86 -2.86; N 3.19 -0.04 0.87; Ta 3.07 1.05 -0.71; N -2.93 0.79 -1.59; N -0.53 -0.44 -3.45; N -0.78 -0.17 3.42"}, "at_the_top": {"neighbours": {"N": {"count": 2, "shortest_Å": 1.36, "mean_Å": 1.37}, "Ta": {"count": 2, "shortest_Å": 2.92, "mean_Å": 2.92}}, "charge_e": 2.18, "volume_Å³": 3.0, "moment_μB": 0.0, "atoms_near": "N 0.47 -1.25 0.22; N -0.96 0.87 0.47; N 1.38 0.50 -1.56; Ta 2.34 -1.68 -0.47; Ta -0.33 2.89 0.34; Al -0.22 -2.93 0.48; N 1.33 2.41 1.25; Ta -2.10 0.55 2.11; N -0.56 -0.15 3.27; N -2.71 0.81 -1.80; N -0.34 2.75 -1.89; N 3.32 0.00 0.61"}, "moving_most_across_the_top": "N, 2.1 Å from the guest", "at_the_end": {"neighbours": {"N": {"count": 3, "shortest_Å": 1.43, "mean_Å": 1.47}, "Ta": {"count": 1, "shortest_Å": 2.55, "mean_Å": 2.55}}, "charge_e": 2.27, "volume_Å³": 2.0, "moment_μB": 0.0, "cell's_moment_μB": 0.4}, "jump_Å": 1.55, "neighbours_left_behind": 3, "other_atoms_that_moved_over_1_Å": ["N 1.7"], "band": [[0.0, 0.0], [0.3, 0.46], [0.6, 0.13], [0.8, -0.28], [0.8, -0.51], [0.8, -0.56], [0.9, -0.61], [0.9, -0.63], [1.1, -0.36], [1.5, -0.5], [1.6, -0.64]], "other_bands'_tops_eV": ["0.46"], "moved_with_spin": false, "rise_in_the_cell's_pressure_from_start_to_top_GPa": -0.03, "estimated_change_at_a_relaxed_volume_eV": {"barrier": 0.0}}}, {"hop": 4, "cell": 3, "between_sites_of": "Ta", "left_the_site": "With no vacancy beside it, the guest slid 1.3 Å off the site.", "no_binding": "The guest's places with and without the vacancy are 1.7 Å apart, so the difference between two sites might count as binding.", "doubts": ["At the start, the guest lies over 1 Å from its place in the hop of the host's own atom.", "Some of these results are doubtful; see the notes after them."], "substitution_energy_eV": {"r²SCAN": 1.75, "PBEsol": 2.06, "RPBE": 1.64}, "barrier_of_the_host's_own_atom_eV": {"r²SCAN": 2.09, "PBEsol": 2.01, "RPBE": 1.96}, "vacancy's_formation_energy_with_no_guest_eV": {"r²SCAN": 1.34, "PBEsol": 1.52, "RPBE": 1.1}, "in_r²SCAN": {"with_no_vacancy": {"distance_from_the_site_Å": 1.3, "neighbours": {"N": {"count": 2, "shortest_Å": 1.45, "mean_Å": 1.48}, "Ta": {"count": 3, "shortest_Å": 2.39, "mean_Å": 2.51}}, "charge_e": 1.05, "volume_Å³": 6.7, "moment_μB": 0.0}, "at_the_start": {"neighbours": {"N": {"count": 2, "shortest_Å": 1.45, "mean_Å": 1.48}, "Ta": {"count": 4, "shortest_Å": 2.36, "mean_Å": 2.47}}, "charge_e": 1.02, "volume_Å³": 5.9, "moment_μB": 0.0, "atoms_near": "N -0.99 0.60 0.88; N 0.23 -0.10 -1.48; Ta 2.21 0.35 -0.74; Ta 0.87 -2.15 -0.83; Ta 0.73 1.29 2.04; Ta 1.22 -1.20 1.85; N -1.10 -2.44 -1.44; Ta -3.00 0.23 0.57; N 2.21 2.11 0.70; N 2.88 -1.15 0.57; N -2.59 -1.78 0.99; Ta -0.96 -1.25 -3.05; Ta -1.50 2.56 1.84; Ta 0.40 1.22 -3.27; N 2.60 -1.29 -2.08"}, "at_the_top": {"neighbours": {"N": {"count": 2, "shortest_Å": 1.39, "mean_Å": 1.4}, "Ta": {"count": 3, "shortest_Å": 2.68, "mean_Å": 2.73}}, "charge_e": 1.95, "volume_Å³": 3.9, "moment_μB": 0.0}, "moving_most_across_the_top": "the guest", "at_the_end": {"neighbours": {"Al": {"count": 2, "shortest_Å": 2.42, "mean_Å": 2.43}, "N": {"count": 1, "shortest_Å": 1.42, "mean_Å": 1.42}, "Ta": {"count": 2, "shortest_Å": 2.22, "mean_Å": 2.29}}, "charge_e": null, "moment_μB": 0.0}, "jump_Å": 2.17, "neighbours_left_behind": 5, "other_atoms_that_moved_over_1_Å": [], "band": [[0.0, 0.0], [0.1, 0.09], [0.6, 0.75], [1.3, -0.09], [1.5, -0.18], [1.5, -0.15], [1.5, -0.2], [1.5, -0.36], [1.5, -0.44], [1.8, 0.06], [2.2, -0.07]], "band's_warnings": ["neb_end_point"], "other_bands'_tops_eV": ["0.75"], "moved_with_spin": false, "rise_in_the_cell's_pressure_from_start_to_top_GPa": -0.01, "estimated_change_at_a_relaxed_volume_eV": {"barrier": 0.0}}, "notes_on_the_results": {"doubts": ["Between its ends the band dips 0.4 eV below both, so the barrier isn't that of leaving the lowest state on the way."]}}], "run_times": ["r²SCAN relaxations and elastic bands in our DFT code, for a hop into a vacancy, 4 runs (111 atoms): 35 to 70 s each on one H200.", "searches for lower electronic states, and single points in r²SCAN, PBEsol and RPBE, in our DFT code, 7 runs (111 to 112 atoms): 40 to 117 s each on one H200.", "a search for paths on the learned potential PET-MAD-S 1.6, 4 runs (111 atoms): 826 to 984 s each on 4 vCPUs (AMD EPYC).", "r²SCAN relaxations and elastic bands in our DFT code, for a hop into a vacancy, 4 runs (111 atoms): 78 to 154 s each on one H100.", "searches for lower electronic states, and single points in r²SCAN, PBEsol and RPBE, in our DFT code, 8 runs (111 to 112 atoms): 41 to 163 s each on one H100.", "r²SCAN relaxations in our DFT code, of a guest on the host's site, 4 runs (112 atoms): 232 to 410 s each on 8 vCPUs (AMD EPYC 9755).", "r²SCAN relaxation of an element's crystal in our DFT code, 2 runs (1 to 12 atoms): 8 to 11 s each on 8 vCPUs (AMD EPYC).", "PBEsol relaxation of an element's crystal in our DFT code, 2 runs (1 to 12 atoms): 7 to 8 s each on 8 vCPUs (AMD EPYC).", "RPBE relaxation of an element's crystal in our DFT code, 2 runs (1 to 12 atoms): 7 to 9 s each on 8 vCPUs (AMD EPYC)."]}